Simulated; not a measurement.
{"formula": "Ni2ZnB", "space_group": "C2/m", "property": "optical response and colour of a metal", "method": {"name": "r²SCAN", "program": "dft", "known_error": "In our tests on 21 metals, its reflectance near 633 nm missed the measured one by 4 percentage points in the median, but by 19 to 28 in copper, TiN and AuAl₂, and in an earlier test by 38 in VN."}, "notes": ["The spectrum is that of independent particles, without local fields or spin–orbit coupling. The free electrons' damping isn't calculated, but taken as 0.1 eV. The transitions between bands are smeared by 0.1 eV, and their lifetimes, which would smooth peaks and dips, are left out.", "A reflectance is a flat surface's at normal incidence, and the colour is that of its mirror reflection in daylight. They and ε are means over polarisations. The film is free-standing and has that mean ε, and the sunlight is AM1.5G. The sphere is far smaller than the wavelength, and a value for a range is a mean over photon energy.", "The lowest plasmon is taken as the first energy at which ε₁ rises through zero with an ε₂ under 2, or under 5 if that zero is sharp. The strongest peak of energy loss can lie far higher. Over 8 eV ε₁ often grazes zero, so the plasmon can be many eV wide, and another zero could have counted. Its energy hasn't been tested against measurement."], "values": {"unscreened_plasma_energy_of_free_electrons_eV": 4.75, "least_unscreened_plasma_energy_over_polarisations_eV": 3.21, "polarisation_of_plasmon_and_onset": "in the direction in which the crystal conducts best", "lowest_plasmon_eV": 14.3, "interband_onset_eV": null, "reflectance_percent": {"450 nm": 46, "550 nm": 48, "633 nm": 49, "650 nm": 50}, "permittivity_at_633_nm": {"ε1": -0.16, "ε2": 16}, "interband_ε2": {"0.5 eV": 72, "0.75 eV": 39, "1 eV": 29, "1.25 eV": 24, "1.5 eV": 17, "2 eV": 15, "3 eV": 11, "5 eV": 8.8}, "plasmonic_quality_−ε1/ε2_at_633_nm": 0.01, "colour_CIELAB": {"L*": 75, "a*": 0, "b*": 2, "C*": 2}, "sunlight_absorbed_by_an_opaque_piece_percent": 42, "daylight_through_a_10_nm_film_percent": 30, "width_of_hyperbolic_range_eV": 0.0, "absorption_of_a_small_sphere_in_water_um2_per_um3": {"400 to 700 nm": 17, "700 to 1350 nm": 6.7}, "mean_interband_ε2_from_800_to_2500_nm": 33}, "structure": {"cell": {"a": 9.445, "b": 2.818, "c": 5.938, "beta": 92.86}, "sites": [["Ni", "4i", 0.0396, 0, 0.3021], ["Ni", "4i", 0.2293, 0, 0.6639], ["Zn", "4i", 0.3693, 0, 0.0328], ["B", "4i", 0.4055, 0, 0.4488]], "relaxed_in": "r²SCAN", "starting_structure": "a calculated one from the Open Quantum Materials Database"}, "ground_state": {"method": "r²SCAN", "program": "dft", "energy_above_hull_meV_per_atom": 1, "magnetic_order": "none"}, "notes_on_the_results": {"notes": ["The free electrons' plasma energy is 4.75 eV (5.5 along b, 5.2 nearly perpendicular to the ab plane and 3.2 at 5° from a). The plasmon is given for light polarised in the direction in which the crystal conducts best. That polarisation's ε₁ first rises through zero at 1.76 eV, but with an ε₂ of 13 that is too damped to count as a plasmon. The lowest zero that is sharp, or has little loss, is the plasmon at 14.30 eV.", "For light polarised in the direction in which the crystal conducts best, the ε₂ of the transitions between bands is already over 1 at 0.3 eV, the lowest energy that is looked at, so no onset is given. A clear window, in which it stays under 1 just above the plasmon, is looked for only where the plasmon lies under 5 eV.", "At 633 nm, by axis, ε is −4.4 + 19i at 21° from c, 1.4 + 13i at 24° from a and 2.5 + 15i along b. Depending on the polarisation, the reflectance runs from 44 to 57%, a contrast of 13 points.", "The absorption of a small sphere of it in water has no strong, clear peak between 0.5 and 5 eV, but rises to 48 μm² per μm³ by 5 eV. The sphere's plasmon needs ε₁ near −3.5 and a small ε₂.", "From 1.77 eV to 3.38 eV, ε₁ is negative for one polarisation and positive for another, and that is the widest of several such stretches. But to count as hyperbolic it has to be larger in size than ε₂ in both, and no such range is 0.05 eV wide. Within that stretch it comes nearest at 2.72 eV, where ε is −4.6 + 12i along c and 5.5 + 12i perpendicular to the bc plane."]}, "run_times": {"this_property": ["r²SCAN single point with independent-particle optics (8 atoms, 750 k-points, 48 empty bands, k·p interpolation between the k-points): 39 min on 4 vCPUs (AMD EPYC)."]}}